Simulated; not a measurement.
{"step": "C2H6* → C2H5* + H*", "face": "C49-TiSi₂(021)", "about": "Part of a network of reactions for the thermal atomic layer deposition of TiSi2 on itself. The slab was cut from the crystal at rev-vdW-DF2's lattice (a = 3.537, b = 13.585, c = 3.572 Å), and is 8.6 Å thick, with its lowest 56% of atoms held and Si outermost. In rev-vdW-DF2 it had the lowest surface energy, by only 0.1%, of 34 endings of 9 low-index faces that aren't polar, each in its smallest cell, at chemical potentials midway between those of the film's equilibria with its two neighbouring solids. In rev-vdW-DF2's tests of this slab with Cl, CO and an adatom, a finer k-mesh than the energies' moved an energy of adsorption by up to 0.010 eV (0.7%), a wider cell (where the site was the same) by 0.01 eV (0.8%), and more held layers by 0.04 eV (3.3%), where the percentages are of those energies' mean size. By rev-vdW-DF2's static energies this ending would take up more Si even at the film's Si-poor limit, so a lone fragment here binds to a face that would probably be partly covered. The solid TiSi2 of a cycle's reactions is the usual form, against which this one's static energy is -0.015 eV an atom in rev-vdW-DF2. The film is taken to be this form of the crystal, though it may grow in another, or be amorphous.", "method": "Plane-wave PAW DFT in our DFT code. rev-vdW-DF2 made the structures and vibrations, from starts that learned potentials proposed, and r²SCAN+rVV10, optB88-vdW and RPBE are single points on those structures. optB88-vdW is close kin to rev-vdW-DF2, so their agreement shows little, and RPBE has no dispersion, so it binds large fragments too weakly. A star marks what is adsorbed. Each fragment is alone in its cell on a clean face, where a film that grows is crowded and rough. Energies are electronic, with no zero-point energy unless they say so. The slab is Ti30Si60, with its lowest 50 atoms held, in a cell of 1.36 nm² by 25 Å, with a dipole correction. Its k-mesh is 2×2 shifted for structures and 3×3 for energies, which are extrapolated from a Gaussian smearing of 0.2 eV. Each energy had a search for lower electronic states. rev-vdW-DF2's also tested for a magnet, and the other methods have spin only where it found one. Wavenumbers are with the slab held still, so by the reduced mass the stretch of a bond to one of its atoms is too low, by up to about half where that atom is much the lighter. Reactants and products are each at their lowest found, and apart, from runs that aren't among those timed here. Free molecules and solids were relaxed in rev-vdW-DF2 too, in cells and meshes of their own, and each method has one cutoff for them and the slab. Atoms count as bonded within 1.22 times the sum of their covalent radii plus 0.1 Å, and hollows of different stacking aren't told apart.", "search": "The learned potential PET-MAD began 18 scans and 40 guesses with the bonds half made, and refined the lowest, which it also tried at 24 other places. Another learned potential climbed from 32 copies of the lowest tops. DFT tried 3 of the lowest paths, and a lower one may exist. Moves between sites and conformers are taken to be faster than the step. One calculator jumped between all these structures, which is the likely cause of any warning on its trajectory's energy.", "known_errors": ["Against 15 barriers of small molecules on Ru, Rh, Ir and NiAl, derived from measurements (three are those of functionals that match molecular beams, one of them RPBE), the mean absolute error was 0.41 eV (46% of the mean size) in rev-vdW-DF2, 0.50 (55%) in r²SCAN+rVV10, 0.35 (39%) in optB88-vdW and 0.16 (18%) in RPBE. On average rev-vdW-DF2 put the 7 from the gas 0.56 eV (77%) too low, the 5 splittings on the surface 0.29 eV (31%) too low and the 3 recombinations 0.28 eV (22%) too high. In rev-vdW-DF2, 29 differences between them of over 0.2 eV (0.87 on average) were 58% off, and 86% had the right sign. So rev-vdW-DF2 missed our pass mark (0.2 eV and 25%, with differences under 50% off and 85% right in sign). RPBE met it. Trends between faces are barely tested. No measured case had a halogen, a precursor or a large ligand, or was on Mo or a silicide.", "A random 162 steps were searched again on PET-MAD alone, about three times as hard and from another seed. In rev-vdW-DF2 its top was over 0.1 eV lower (about 14% of a typical barrier) in 24, and that much higher in 11. Only 10 of the lower ones were converged saddles that lead to the products, and those were at most 0.5 eV lower.", "As a test of the program alone, VASP made r²SCAN+rVV10 single points on the same structures for 1099 steps of smaller fragments without spin. Its barriers differed from our DFT code's by a mean 0.004 eV (0.6% of their mean size), and by at most 0.03."], "outcome": "The top is a saddle that was converged on DFT's forces, with a negative curvature along its mode. DFT relaxations from its two sides gave the structures before and after it. Those could stop at 0.05 eV/Å, so either may be a shelf and no true minimum.", "top_above_the_reactants_eV": {"rev-vdW-DF2": 1.48, "r²SCAN+rVV10": 1.45, "optB88-vdW": 1.57, "RPBE": 1.8, "range": "0.35 eV, 22% of their mean size (0.12 eV without RPBE)"}, "top_above_the_free_molecule_eV": {"rev-vdW-DF2": 1.27, "r²SCAN+rVV10": 1.25, "optB88-vdW": 1.32, "RPBE": 1.9, "range": "0.65 eV, 45% of their mean size (0.07 eV without RPBE)", "signs": "agree"}, "reaction_energy_eV": {"rev-vdW-DF2": -0.53, "r²SCAN+rVV10": -0.7, "optB88-vdW": -0.45, "RPBE": -0.08, "range": "0.62 eV, 141% of their mean size (0.25 eV without RPBE)", "signs": "agree"}, "rates": {"about": "By transition-state theory, at kT/h over the highest in free energy of the top and the two sides, with no tunnelling, diffusion or count of equivalent paths. Where two fragments meet, a constant is per site, and is to be multiplied by both coverages. The adsorbate's atoms vibrate harmonically on a rigid slab, with imaginary modes and those under 50 cm⁻¹ raised to that, which understates the entropy of what is loosely bound.", "°C": [200, 300, 400], "forward": {"rev-vdW-DF2_zero_point_change_to_the_top_eV": -0.15, "rev-vdW-DF2_prefactor_over_the_top_at_300_°C_per_s": "1.5e+11", "log10_rate_constant_per_s": {"rev-vdW-DF2": [-3.0, -0.5, 1.2], "r²SCAN+rVV10": [-2.8, -0.3, 1.4], "optB88-vdW": [-4.0, -1.4, 0.5], "RPBE": [-6.4, -3.4, -1.2], "range": [3.6, 3.1, 2.6], "range_without_RPBE": [1.2, 1.1, 0.9]}}, "backward": {"rev-vdW-DF2_zero_point_change_to_the_top_eV": -0.04, "rev-vdW-DF2_prefactor_over_the_top_at_300_°C_per_s": "4.6e+13", "log10_rate_constant_per_s": {"rev-vdW-DF2": [-7.4, -3.6, -1.0], "r²SCAN+rVV10": [-9.0, -5.0, -2.1], "optB88-vdW": [-7.6, -3.8, -1.2], "RPBE": [-6.0, -2.5, 0.0], "range": [3.0, 2.5, 2.1], "range_without_RPBE": [1.6, 1.4, 1.1]}}, "from_the_gas": {"about": "Of an ideal gas that is trapped at every collision, and then either leaves or takes this step, on 15 sites a nm².", "collisions_per_site_and_s_at_10_Pa": [15000.0, 13000.0, 12000.0], "log10_chance_per_collision": {"rev-vdW-DF2": [-14.9, -12.6, -11.0], "r²SCAN+rVV10": [-14.7, -12.4, -10.8], "optB88-vdW": [-15.4, -13.0, -11.3], "RPBE": [-21.6, -18.1, -15.6], "range": [6.9, 5.7, 4.8], "range_without_RPBE": [0.7, 0.6, 0.5]}}}, "in_rev-vdW-DF2": {"apart": {"C2H6*": "no bond to the slab", "C2H5*": "C to 1 Si; H to 1 Ti", "H*": "H to 1 Si"}, "along_the_path": {"before": {"eV_against_the_top_on_the_structures_mesh": -1.46, "parting_C1–H2_Å": 1.1, "bonded": "no bond to the slab"}, "top": {"eV_against_the_top_on_the_structures_mesh": 0.0, "parting_C1–H2_Å": 1.5, "bonded": "C to 1 Si; H to 1 Si"}, "after": {"eV_against_the_top_on_the_structures_mesh": -1.32, "parting_C1–H2_Å": 2.42, "bonded": "C to 1 Si; H to 1 Si and 1 Ti"}}, "at_the_top": {"bonds_to_the_slab_Å": {"C1–Si(s)": [2.29], "H2–Si(s)": [1.61]}, "own_bonds_Å": {"C1–H3": 1.1, "C1–H4": 1.1, "C1–C5": 1.51, "C5–H6": 1.1, "C5–H7": 1.1, "C5–H8": 1.1}, "bader_charge_e": -0.41, "bader_charges_e": {"C1": -0.21, "H2": -0.38, "H3": 0.05, "H4": 0.05, "C5": 0.03, "H6": 0.02, "H7": 0.02, "H8": 0.01}, "work_function_eV": {"clean": 4.95, "with_it": 4.46}, "largest_move_of_a_slab_atom_Å": 0.24, "wavenumbers_cm-1": "1211i 41 79 109 172 219 271 579 713 903 944 1021 1105 1190 1359 1391 1425 1434 1694 2935 2954 2996 3002 3025", "structure_Å": "C1 0.00 0.00 1.80; H2 0.64 0.62 0.59; H3 -0.49 0.96 2.03; H4 -0.74 -0.81 1.86; C5 1.27 -0.29 2.57; H6 1.03 -0.37 3.64; H7 1.72 -1.24 2.25; H8 2.02 0.50 2.44; Si(s) -0.08 -0.35 -0.46"}}, "notes": ["No barrier was sought between the gas and its adsorbed state."], "run_times": ["a search for a fragment's poses with the learned potential PET-MAD (98 atoms): 251 s on 16 vCPUs (Intel Xeon).", "a search for a step's saddles with the learned potential PET-MAD (98 atoms): 1,876 s on 16 vCPUs (Intel Xeon).", "rev-vdW-DF2 search for a saddle and its ends in our DFT code, with the learned potential PET-MAD choosing the steps (98 atoms): 1,272 s on 16 vCPUs (AMD EPYC).", "rev-vdW-DF2 relaxation of a slab in our DFT code (90 atoms): 52 s on 16 vCPUs (Intel Xeon).", "rev-vdW-DF2 single point on a slab in our DFT code, with a search for lower electronic states, 3 runs (90 to 98 atoms): 31 to 283 s each on 16 vCPUs (AMD EPYC, Intel Xeon).", "r²SCAN+rVV10 single point on a slab in our DFT code, with a search for lower electronic states, 2 runs (90 to 98 atoms): 119 to 318 s each on 16 vCPUs (AMD EPYC, Intel Xeon).", "optB88-vdW single point on a slab in our DFT code, with a search for lower electronic states, 2 runs (90 to 98 atoms): 33 to 49 s each on 16 vCPUs (AMD EPYC).", "RPBE single point on a slab in our DFT code, with a search for lower electronic states, 2 runs (90 to 98 atoms): 44 to 94 s each on 16 vCPUs (AMD EPYC, Intel Xeon).", "searches for saddles and their ends with a learned potential, and not DFT (98 atoms): 17 s on one shared H100.", "rev-vdW-DF2 force constants of an adsorbate by finite differences in our DFT code, 2 runs (98 atoms): 304 to 517 s each on 16 vCPUs (AMD EPYC, Intel Xeon)."]}